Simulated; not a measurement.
{"formula": "Li3AmS3", "space_group": "R-3", "property": "electric field gradients and quadrupole couplings", "method": {"name": "r²SCAN", "program": "dft", "known_error": "In our tests on 74 crystals, none a known magnet or with a U, 83 quadrupole couplings lay typically 10% from the measured ones, but small ones can be far off, and in four salts with nearly degenerate d orbitals Fe's Mössbauer splittings were mostly 1.6 to 3 times too large."}, "notes": ["The gradients are for atoms at rest. Vzz is the tensor's principal value of largest size. A coupling is the size of eQVzz/h, for the isotope's tabulated quadrupole moment Q (Stone, IAEA, INDC(NDS)-0833, 2021).", "Spin–orbit coupling is left out, which can move the gradients at and beside Am. In our tests it moved some heavy elements' by next to nothing, and Bi's in Bi₂Se₃ by over half.", "The gradients are those of the magnetic state, whose order, uneven filling of the orbitals or slight distortion can give a site a gradient or an asymmetry that the structure's symmetry forbids. Where it makes a site's atoms differ, the largest is given. An NQR line leaves out the hyperfine field of that order, which would split it.", "The remaining notes are on the crystal's structure and ground state.", "Nearly all the compounds of Am from which the hull is built are copies of like elements' compounds, so a missing competing phase is likelier than usual.", "A partly filled 5f shell has several states in r²SCAN, and a calculation can end in one that is up to 0.1 eV per atom above the lowest, with another gap and another ranking of the magnetic orders. In our tests against measurement, r²SCAN bound trivalent americium too weakly, by about 0.8 eV for each Am atom, and tetravalent by 0.4. So it can make americium divalent where it really isn't.", "The ground state's moments on americium are the spins alone, without the orbital moments that spin–orbit coupling brings. In trivalent americium, the usual kind, the orbital moment cancels the spin, so americium may really have no moment.", "r²SCAN puts the filled 5f levels of americium too high and the empty ones too low, which can close a gap, and then makes its magnetic order unreliable.", "r²SCAN can give a metal moments that are too large, or that the real one lacks, and can choose the wrong order."], "caution": "Some of these results are doubtful; see the notes after them.", "structure": {"cell": {"a": 7.009, "c": 19.774}, "sites": [["Li", "18f", 0.0107, 0.3049, 0.1227], ["Am", "6c", 0, 0, 0.3339], ["S", "18f", 0.0048, 0.3677, 0.9144]], "relaxed_in": "r²SCAN", "starting_structure": "a guess, made by putting other elements into another crystal's structure, with its cell estimated from like compounds, by learned potentials and a fit to DFT's volumes"}, "values": {"sites": {"Li": {"Vzz_1e21_V_per_m2": -0.04}, "Am": {"Vzz_1e21_V_per_m2": null}, "S": {"Vzz_1e21_V_per_m2": -1.91, "asymmetry": 0.4, "isotope": "33S", "quadrupole_coupling_size_MHz": 3.2, "highest_NQR_line_MHz": 1.64}}}, "ground_state": {"method": "r²SCAN", "program": "dft", "energy_above_hull_meV_per_atom": 32, "magnetic_order": "ferromagnetic"}, "notes_on_the_results": {"notes": ["In 10²¹ V/m², Vzz comes out as −4.41 (asymmetry 0.00) at Am. That isn't given as a value, since the f shell may be partly filled, and this calculation can't be relied on for which of its orbitals are filled.", "Among the atoms of Li, Vzz lies along 3 different directions.", "At S, a coarser mesh of k-points may change the gradient by up to a quarter, or by 0.04 × 10²¹ V/m² where it is small.", "At Li the asymmetry comes out as 0.15, with Vzz at 35° to its shortest bond (to S), and 7Li's coupling and highest NQR line as 0.037 and 0.018 MHz. Only Vzz is given as a value, and it shows only that the gradient is near zero, since in a metal so small a one may be mostly the k-mesh's noise.", "The remaining notes are on the crystal's structure and ground state.", "Spin–orbit coupling takes the ground state's density of states at the Fermi level from 0.21 to 0.56 per eV per atom. So large a change may come from a sharp peak, and is then unreliable."]}, "run_times": {"this_property": ["r²SCAN single point with electric field gradients, 2 runs (14 atoms, spin-polarised): 26 s (7×7×7 k-mesh) and 48 s (9×9×9 k-mesh) on 16 vCPUs (Intel Xeon)."]}}